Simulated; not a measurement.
{"fragment": "H", "formula": "H", "covered_by": "F*, 12 in the cell, or 12.3 a nm²", "face": "CsCl-type RuSi(110)", "about": "Part of a network of reactions for the thermal atomic layer deposition of RuSi on itself. The slab was cut from the crystal at rev-vdW-DF2's lattice (a = 2.931 Å), and is 6.3 Å thick, with its lowest 50% of atoms held and Ru and Si outermost. In rev-vdW-DF2 it had the lowest surface energy of 8 endings of 5 low-index faces that aren't polar, each in its smallest cell, at chemical potentials midway between those of the film's equilibria with its two neighbouring solids. In rev-vdW-DF2's tests of this slab with Cl, CO and an adatom, a finer k-mesh than the energies' moved an energy of adsorption by up to 0.03 eV (1.5%), a wider cell (where the site was the same) by 0.02 eV (1.1%), and more held layers by 0.04 eV (2.2%), where the percentages are of those energies' mean size. The film is taken to be this form of the crystal, though it may grow in another, or be amorphous.", "method": "Plane-wave PAW DFT in our DFT code. rev-vdW-DF2 made the structures and vibrations, from starts that learned potentials proposed, and r²SCAN+rVV10, optB88-vdW and RPBE are single points on those structures. optB88-vdW is close kin to rev-vdW-DF2, so their agreement shows little. RPBE has no dispersion, so it binds large fragments too weakly, to the slab and to each other. A star marks what is adsorbed. Energies are electronic, with no zero-point energy unless they say so. PET-MAD ran with D3 dispersion. The slab is Ru32Si32, with its lowest 32 atoms held, in a cell of 0.97 nm² by 22.5 Å, with a dipole correction. Its k-mesh is 2×2 shifted for structures and 3×3 for energies, which are extrapolated from a Gaussian smearing of 0.2 eV. Each energy had a search for lower electronic states. rev-vdW-DF2's also tested for a magnet, and the other methods have spin only where it found one. In a bond or a structure the slab's atoms are marked (s) and the layer's (l), and z is from the slab's highest atom under the layer alone. Atoms count as bonded within 1.22 times the sum of their covalent radii plus 0.1 Å, and hollows of different stacking aren't told apart. Wavenumbers are with the slab held still, so by the reduced mass the stretch of a bond to one of its atoms is too low, by up to about half where that atom is much the lighter. The layer is held still too, so the stretch of a heavy atom's bond to one of its light atoms can be several times too low. The layer's copies are spectators, and whatever the equation names is added to them. Every structure has that same count, which stay whole on the slab but are arranged anew, and its energy is taken against the layer alone, as its own search arranged it, which needn't be the lowest way. What is added can squeeze the spectators into the rest of a small cell, which can cost more than on a wide face at this coverage. Only a metal atom that is added, bare or in a complex, may bond to spectators, and not if one of its ligands is their like. Any other bond to one counts as another species, and so as another step. Whether such a layer would form, or last at a process's temperature, isn't tested here.", "the_layer_alone_in_rev-vdW-DF2": {"copies_by_their_bonds": {"F to 1 Si": 10, "F to 1 Ru and 1 Si": 2}, "it_rebuilds_the_face": "It moves atoms of the slab by up to about 1.7 Å."}, "known_errors": ["Against 9 binding energies of H, O and small molecules on Ru, Rh and Ir, derived from measurements, the mean absolute error was 0.33 eV (29% of the mean size) in rev-vdW-DF2, 0.49 (43%) in r²SCAN+rVV10, 0.33 (29%) in optB88-vdW and 0.29 (25%) in RPBE. In rev-vdW-DF2, all of them were too strong. RPBE's error is mostly that of NH₃ and two alkanes, which it binds too weakly or not at all. In rev-vdW-DF2, 7 differences between them of over 0.2 eV (0.61 on average) were 25% off, and 100% had the right sign. So rev-vdW-DF2 missed our pass mark (0.2 eV and 25%, with differences under 50% off and 85% right in sign). Trends between faces are barely tested. No measured case had a halogen, a precursor or a large ligand, or was on Mo or a compound.", "That check is of clean faces. Among spectators only two values were checked, water's binding among O on Ru and CO's barrier to burning among O on Rh (with 0.44 of a layer, against the measured 0.5), and the mean absolute error was 0.18 eV (20% of the mean size) in rev-vdW-DF2, 0.33 (37%) in r²SCAN+rVV10, 0.18 (21%) in optB88-vdW and 0.27 (30%) in RPBE. These are too few for a pass.", "A lower arrangement may exist. A fragment that is no step's reactant has seldom had such a start.", "Of 161 random states and tops on covered faces, a search twice as long from another seed found one lower by over 0.1 eV for 29 (18%), by 1.12 eV at most, and only a higher one for 25. It found one for 1 of the 2 that had none.", "In 14 random cases with no spin in the narrower cells, VASP's r²SCAN+rVV10 gave the saddles' heights over their two ends within 0.008 eV of this program's on average (1.0% of their mean size), and 0.04 eV at worst."], "search": "The learned potential PET-MAD relaxed 128 starts, and then 96 changes to the lowest. Some were set aside, as it bonded to a spectator (5 starts); one of the slab's atoms left its site (3 starts). Another learned potential relaxed the lowest again. DFT relaxed 5 of the proposed structures.", "reaction": "0.5 H2(g) → H*", "its_energy_eV": {"covered": {"rev-vdW-DF2": -0.09, "r²SCAN+rVV10": -0.09, "optB88-vdW": -0.04, "RPBE": 0.03, "range": "0.12 eV, of values near zero (0.05 eV without RPBE)", "signs": "too near zero to tell"}, "clean": {"rev-vdW-DF2": -0.22, "r²SCAN+rVV10": -0.28, "optB88-vdW": -0.19, "RPBE": -0.09}}, "rise_from_the_clean_face_eV": {"rev-vdW-DF2": 0.14, "r²SCAN+rVV10": 0.19, "optB88-vdW": 0.15, "RPBE": 0.12, "range": "0.07 eV, 47% of their mean size (0.05 eV without RPBE)", "signs": "agree"}, "in_rev-vdW-DF2": {"bonded": "H to 2 Ru", "bonded_on_the_clean_face": "H to 1 Ru", "bonds_to_the_slab_Å": {"H1–Ru(s)": [1.82, 1.83]}, "bader_charge_e": -0.21, "work_function_eV": {"the_layer_alone": 6.91, "with_it": 6.88}, "wavenumbers_cm-1": "580 988 1033", "to_the_nearest_spectators_Å": ["H1–F(l) 2.53", "H1–F(l) 3.19", "H1–F(l) 3.95"], "structure_Å": "H1 0.00 0.00 -1.78; Ru(s) -0.20 0.01 -3.60; Ru(s) 1.35 -1.15 -1.37; F(l) -0.02 1.54 0.23; F(l) -1.08 -1.17 0.98; F(l) 1.92 0.72 1.59"}, "notes_on_the_results": {"doubts": ["H*, with the layer, moves an atom of the slab by about 2.11 Å, so it doesn't simply lie on the face as that was cut.", "In rev-vdW-DF2 2 of 5 starts of H* didn't stay as they were. The lowest of those moved an atom of the surface by 2.4 Å, 0.26 eV above the given state."]}, "run_times": ["a search for a fragment's layers with the learned potential PET-MAD (84 atoms): 1,757 s on 16 vCPUs (AMD EPYC).", "anneals by molecular dynamics, and relaxations with a learned potential, and not DFT (76 atoms): 115 s on one shared H100.", "relaxations with a learned potential, and not DFT, 2 runs (76 to 77 atoms): 1 to 3 s each on one shared H100.", "rev-vdW-DF2 relaxation of a slab in our DFT code, 10 runs (76 to 77 atoms): 64 to 151 s each on 16 vCPUs (AMD EPYC, Intel Xeon).", "rev-vdW-DF2 single point on a slab in our DFT code, with a search for lower electronic states, 5 runs (76 to 77 atoms): 27 to 331 s each on 16 vCPUs (AMD EPYC, Intel Xeon).", "a search for a fragment's poses with the learned potential PET-MAD (65 atoms): 61 s on 16 vCPUs (AMD EPYC).", "a search for a fragment's poses among spectators with the learned potential PET-MAD (77 atoms): 616 s on 16 vCPUs (AMD EPYC).", "r²SCAN+rVV10 single point on a slab in our DFT code, with a search for lower electronic states, 3 runs (76 to 77 atoms): 93 to 138 s each on 16 vCPUs (AMD EPYC).", "optB88-vdW single point on a slab in our DFT code, with a search for lower electronic states, 3 runs (76 to 77 atoms): 36 to 85 s each on 16 vCPUs (AMD EPYC, Intel Xeon).", "RPBE single point on a slab in our DFT code, with a search for lower electronic states, 3 runs (76 to 77 atoms): 33 to 108 s each on 16 vCPUs (AMD EPYC, Intel Xeon).", "rev-vdW-DF2 force constants of an adsorbate by finite differences in our DFT code (77 atoms): 90 s on 16 vCPUs (Intel Xeon)."]}